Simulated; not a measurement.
{"formula": "Tb3Pt2Ga9", "space_group": "Immm", "property": "optical response and colour of a metal", "method": {"name": "r²SCAN", "program": "our DFT code", "known_error": "In our tests on 21 metals, its reflectance near 633 nm missed the measured one by 4 percentage points in the median, but by 19 to 28 in copper, TiN and AuAl₂, and in an earlier test by 38 in VN."}, "notes": ["The spectrum is that of independent particles, without local fields or spin–orbit coupling. The free electrons' damping isn't calculated, but taken as 0.1 eV. The transitions between bands are smeared by 0.1 eV, and their lifetimes, which would smooth peaks and dips, are left out.", "A reflectance is a flat surface's at normal incidence, and the colour is that of its mirror reflection in daylight. They and ε are means over polarisations. The film is free-standing and has that mean ε, and the sunlight is AM1.5G. The sphere is far smaller than the wavelength, and a value for a range is a mean over photon energy.", "The 4f electrons of Tb are held in the core, so every transition from or to them is missing.", "The lowest plasmon is taken as the first energy at which ε₁ rises through zero with an ε₂ under 2, or under 5 if that zero is sharp. The strongest peak of energy loss can lie far higher. Over 8 eV ε₁ often grazes zero, so the plasmon can be many eV wide, and another zero could have counted. Its energy hasn't been tested against measurement.", "The remaining notes are on the crystal's structure and ground state.", "Tb is calculated as trivalent, with its 4f electrons held in the core, so their moment and levels are left out. Its PAW file is pslibrary's, regenerated with an added f projector that was set by agreement with VASP.", "The ground state's values with spin–orbit coupling are our DFT code's without it, plus the changes that VASP finds in r²SCAN, since our DFT code can't add it with our PAW files that hold 4f electrons in the core."], "structure": {"cell": {"a": 4.188, "b": 9.971, "c": 12.257}, "sites": [["Tb", "2a", 0, 0, 0], ["Tb", "4i", 0, 0, 0.3232], ["Pt", "4h", 0, 0.2279, 0.5], ["Ga", "2d", 0.5, 0, 0.5], ["Ga", "8l", 0, 0.2791, 0.1293], ["Ga", "8l", 0, 0.3747, 0.3314]], "relaxed_in": "r²SCAN", "starting_structure": "a calculated one from the Materials Project"}, "values": {"unscreened_plasma_energy_of_free_electrons_eV": 4.03, "least_unscreened_plasma_energy_over_polarisations_eV": 2.78, "polarisation_of_plasmon_and_onset": "along a", "lowest_plasmon_eV": 14.79, "interband_onset_eV": null, "reflectance_percent": {"450 nm": 56, "550 nm": 55, "633 nm": 57, "650 nm": 57}, "permittivity_at_633_nm": {"ε1": 3.7, "ε2": 24}, "interband_ε2": {"0.5 eV": 34, "0.75 eV": 29, "1 eV": 33, "1.25 eV": 31, "1.5 eV": 29, "2 eV": 24, "3 eV": 18, "5 eV": 9.3}, "colour_CIELAB": {"L*": 79, "a*": 1, "b*": 0, "C*": 1}, "sunlight_absorbed_by_an_opaque_piece_percent": 42, "daylight_through_a_10_nm_film_percent": 18, "width_of_hyperbolic_range_eV": 0.0, "absorption_of_a_small_sphere_in_water_um2_per_um3": {"400 to 700 nm": 12, "700 to 1350 nm": 4.3}, "mean_interband_ε2_from_800_to_2500_nm": 31}, "ground_state": {"method": "r²SCAN", "program": "our DFT code", "energy_above_hull_meV_per_atom": 11, "magnetic_order_without_4f_moments": "none"}, "notes_on_the_results": {"notes": ["The free electrons' plasma energy is 4.03 eV (4.6 along a, 4.4 along b and 2.8 along c). The plasmon is given for light polarised along a, where the crystal conducts best. That polarisation's ε₁ first rises through zero at 1.02 eV, but with an ε₂ of 23 that is too damped to count as a plasmon. The lowest zero that is sharp, or has little loss, is the plasmon at 14.79 eV.", "For light polarised along a, the ε₂ of the transitions between bands is already over 1 at 0.3 eV, the lowest energy that is looked at, so no onset is given. A clear window, in which it stays under 1 just above the plasmon, is looked for only where the plasmon lies under 5 eV.", "At 633 nm, by axis, ε is 6.3 + 24i along a, −7.1 + 20i along b and 12 + 29i along c. Depending on the polarisation, it reflects 53% along a, 61% along b and 55% along c, a contrast of 8 points.", "The absorption of a small sphere of it in water has no strong, clear peak between 0.5 and 5 eV, but rises to 57 μm² per μm³ by 5 eV. The sphere's plasmon needs ε₁ near −3.5 and a small ε₂.", "From 1.06 eV to 2.75 eV, ε₁ is negative for one polarisation and positive for another, and that is the widest of several such stretches. But to count as hyperbolic it has to be larger in size than ε₂ in both, and no such range is 0.05 eV wide. Within that stretch it comes nearest at 1.80 eV, where ε is 8.5 + 24i along a, −9.6 + 24i along b and 12 + 27i along c."]}, "run_times": {"this_property": ["Our DFT code, r²SCAN single point with independent-particle optics (14 atoms, 288 k-points, 100 empty bands): 54 min on 4 vCPUs (AMD EPYC)."]}}